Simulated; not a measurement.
{"formula": "Ba3P3O10Cl", "space_group": "Pca2_1", "property": "an insulator's quasiparticle gap, as photoemission measures it", "method": {"name": "G₀W₀, starting from the crystal as relaxed in r²SCAN", "program": "dft", "settings": {"start": "r²SCAN"}, "as_run": ["G₀W₀ from r²SCAN, by the DFT code, on the structure that r²SCAN relaxed in the DFT code, with the screening's full dependence on frequency and without spin–orbit coupling or phonons."], "by_quantity": ["band gap, least direct gap: G₀W₀ from r²SCAN"], "in_general": "One step of many-body perturbation theory corrects a starting functional's band edges for screened exchange and correlation. Excitons, phonons and spin–orbit coupling, which usually lower absorption edges, are left out. Started from r²SCAN it averaged 0.1 eV above 24 simple solids' measured gaps, and started from HSE06 0.3, scattering by 0.2. From r²SCAN, shallow filled d levels left gaps too narrow, by 1.4 eV in CuCl and 0.5 in ZnO, probably partly because our basis is incomplete. The DFT code calculates the quasiparticle levels. Our own scripts extrapolate them in plane waves and k-points, interpolate the corrections onto the crystal's denser bands, and for heavy atoms may estimate spin–orbit coupling from its effect in r²SCAN.", "caveats": ["Leaving out phonons usually makes such a gap too wide, but G₀W₀ itself can fall short here, and the two errors then partly cancel: against measured gaps with the phonons' narrowing removed, G₀W₀ from r²SCAN was 0.3 eV too narrow in MgO and 0.9 in LiF."]}, "notes": ["G₀W₀ from r²SCAN, by the DFT code, on the structure that r²SCAN relaxed in the DFT code, with the screening's full dependence on frequency and without spin–orbit coupling or phonons."], "structure": {"cell": {"a": 14.265, "b": 5.607, "c": 14.203}, "sites": [["Ba", "4a", 0.0582, 0.0126, 0], ["Ba", "4a", 0.1838, 0.5013, 0.4265], ["Ba", "4a", 0.2027, 0.9981, 0.7127], ["P", "4a", 0.0327, 0.4997, 0.6537], ["P", "4a", 0.0833, 0.5132, 0.8605], ["P", "4a", 0.1789, 0.4904, 0.1306], ["O", "4a", 0.0085, 0.5159, 0.9361], ["O", "4a", 0.0243, 0.5377, 0.7637], ["O", "4a", 0.0484, 0.2415, 0.6315], ["O", "4a", 0.0686, 0.4099, 0.1247], ["O", "4a", 0.0988, 0.6769, 0.6103], ["O", "4a", 0.1381, 0.2809, 0.8577], ["O", "4a", 0.1469, 0.731, 0.8652], ["O", "4a", 0.1864, 0.7347, 0.0854], ["O", "4a", 0.2096, 0.4855, 0.2322], ["O", "4a", 0.2219, 0.2904, 0.072], ["Cl", "4a", 0.1204, 0.9979, 0.3605]], "relaxed_in": "r²SCAN", "starting_structure": "a measured one from the Crystallography Open Database"}, "values": {"band_gap_by_G₀W₀_from_r²SCAN_in_eV": 8.42, "least_direct_gap_by_G₀W₀_from_r²SCAN_in_eV": 8.42, "excess_of_the_least_direct_gap_over_the_band_gap_by_G₀W₀_from_r²SCAN_in_eV": 0}, "notes_on_the_results": {"notes": ["Band gap by G₀W₀: 8.42 eV, direct, at Γ.", "In r²SCAN, G₀W₀'s two edge states lie 6.02 eV apart. With bare exact exchange in place of r²SCAN's exchange and correlation they would lie 15.2 eV apart, so screening takes back 6.7 eV. The quasiparticles' weights Z are 0.80 at the top and 0.87 at the bottom.", "Convergence: 6 k-points, with the screening and the empty bands cut off at 100 eV, give an unconverged 7.82 eV. Extrapolating the mesh, from 3 and 6 points, changes that by −0.01 eV. Extrapolating the basis, by runs with harder PAW files and cutoffs of up to 260 eV on a coarser mesh, and by a remainder that is fitted to higher cutoffs in small cells, changes it by +0.61 eV. The numerical error is about ±0.10 eV, mostly from the basis.", "Leaving out phonons usually makes such a gap too wide, but G₀W₀ itself can fall short here, and the two errors then partly cancel: against measured gaps with the phonons' narrowing removed, G₀W₀ from r²SCAN was 0.3 eV too narrow in MgO and 0.9 in LiF. Spin–orbit coupling changes r²SCAN's gap by under 0.02 eV."], "on_the_method": {"caveats": ["The numerical error is about ±0.10 eV, mostly from the basis."], "uncertainty_of_the_calculation": {"band gap": "0.1 eV"}}}, "run_times": {"this_calculation": ["G₀W₀@r²SCAN quasiparticle energies with their ground state, 5 runs (68 atoms): from 1.8 min (2 k-points, 2,999 bands, 105 eV screening cutoff) to 20 min (2 k-points, 11,038 bands, 260 eV screening cutoff) on 60 vCPUs (AMD EPYC), summing to 36 min.", "G₀W₀@r²SCAN quasiparticle energies with their ground state (68 atoms, 2 k-points, 2,803 bands, 100 eV screening cutoff): 88 s on 16 vCPUs (AMD EPYC).", "r²SCAN single point with band energies (68 atoms, 8 k-points, bands at 2 k-points): 53 s on 16 vCPUs (Intel Xeon).", "r²SCAN+SOC single point with band energies (68 atoms, 8 k-points, with a search for the band edges over many further k-points): 4.4 min on 16 vCPUs (AMD EPYC).", "Together these used 37 vCPU-hours."]}}